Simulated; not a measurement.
{"formula": "La2Pd15Ag2", "space_group": "R-3m", "property": "Bader charges", "method": {"name": "r²SCAN, with Bader's analysis of the density", "program": "our DFT code", "known_error": "In our tests on over 100 crystals, our DFT code's and VASP's mean charges of an element differed by 0.01 e in the median, and by about 0.3 e at most, in perchlorates, where our DFT code's match a calculation with all the electrons."}, "notes": ["Sites are numbered by element in the order of the structure's list, and are given only where an element's atoms differ by 0.05 e or more.", "A Bader charge is not an oxidation state: in a salt it's usually smaller, and in an alloy it also counts how the atoms share the space.", "Our own script averages the atoms' charges, and gives any maximum of the density on a bond between two like atoms of a non-metal or metalloid to those atoms.", "Electrons between the atoms, as in an electride, count as an atom's unless the density has a maximum there."], "values": {"mean_charges_e": {"La": 1.73, "Pd": -0.25, "Ag": 0.13}, "charges_of_unlike_sites_e": {"Pd1": -0.19, "Pd2": -0.25, "Pd3": -0.28}, "mean_basin_volumes_Å3": {"La": 20.8, "Pd": 17.0, "Ag": 16.6}}, "structure": {"cell": {"a": 9.153, "c": 13.63}, "sites": [["La", "6c", 0, 0, 0.3416], ["Pd", "9d", 0.5, 0, 0.5], ["Pd", "18f", 0.307, 0, 0], ["Pd", "18h", 0.1648, 0.8352, 0.4891], ["Ag", "6c", 0, 0, 0.0978]], "relaxed_in": "r²SCAN", "starting_structure": "a calculated one from the Alexandria database"}, "ground_state": {"method": "r²SCAN", "program": "our DFT code", "energy_above_hull_meV_per_atom": 15, "magnetic_order": "none"}, "run_times": {"this_property": ["Our DFT code, r²SCAN single point with Bader charges (19 atoms, 7×7×7 k-mesh): 17 s on 16 vCPUs (AMD EPYC)."]}}